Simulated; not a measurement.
{"formula": "Yb2Ti2O7", "space_group": "Fd-3m", "property": "the elastic constants, and the bulk, shear and Young's moduli", "method": {"name": "small strains, starting from the crystal as relaxed in rVV10", "program": "VASP 6.6.1", "run_in": "rVV10", "as_run": ["VASP strained the relaxed crystal, in rVV10."], "in_general": "The cell is strained slightly along each independent direction, its atoms are relaxed, and the elastic constants are read from the stresses, in the ground state's own method and magnetic order. The moduli are Hill's means for a dense polycrystal at 0 K. They say how a perfect crystal gives at first, and nothing of when it yields or breaks. Our DFT code, VASP or ABINIT gives the forces and stresses, and our own scripts fit the constants to them. Outside our DFT code they also relax the atoms, and they correct VASP's stress for its cutoff.", "caveats": ["The ground state's runs didn't search the filling of the open d or f shell, so a state of lower energy, perhaps with a gap, may have been missed."]}, "notes": ["VASP strained the relaxed crystal, in rVV10."], "values": {"bulk_modulus_in_GPa": null, "shear_modulus_in_GPa": null, "Young's_modulus_in_GPa": null}, "structure": {"origin_choice": 2, "cell": {"a": 10.144}, "sites": [["Yb", "16c", 0, 0, 0], ["Ti", "16d", 0.5, 0.5, 0.5], ["O", "8a", 0.125, 0.125, 0.125], ["O", "48f", 0.4196, 0.125, 0.125]], "relaxed_in": "rVV10", "starting_structure": "a measured one from the Crystallography Open Database"}, "notes_on_the_results": {"notes": ["Stiffness: no result. A strained cell's calculation didn't finish."]}, "run_times": {"this_calculation": ["The learned potential PET-OMat, finite-difference Hessian to precondition DFT's relaxation (22 atoms): 10 s on 4 vCPUs (Intel Xeon).", "VASP, rVV10 relaxation in a fixed cell for the elastic constants, unfinished (22 atoms, 8×8×8 k-mesh, spin-polarised): 5.0 h on 32 vCPUs (AMD EPYC).", "Together these used 160 vCPU-hours."]}}